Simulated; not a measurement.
{"formula": "CePt", "space_group": "Cmcm", "property": "magnetic ordering temperature, exchange couplings and magnons", "method": {"name": "r²SCAN linear response, with a classical Monte Carlo", "program": "The DFT code and UppASD 6.0.2"}, "notes": ["The spins are turned slightly, with all the electrons free to relax, and the energy is mapped on E = −Σ J e·e over pairs of unit vectors, so a positive J favours parallel spins.", "The response is on a k-mesh of 972 points, with 52 empty bands and a smearing of 0.1 eV.", "The Curie–Weiss temperature is much rougher than an ordering temperature, and can have the wrong sign where couplings compete.", "The remaining notes are on the crystal's structure and ground state.", "One compound that might be among its lowest competing phases, Ce₅Pt₄ (structure by analogy, space group Pnma, with 36 atoms in its primitive cell), went uncalculated, so the energy above the hull may be too low.", "r²SCAN leaves the 4f electron of trivalent Ce at the Fermi level, which can make an insulator a metal. A partly filled 4f shell has several states in r²SCAN, and a calculation can end in one that is up to 0.1 eV per atom above the lowest.", "r²SCAN can give a metal moments that are too large, or that the real one lacks, and can choose the wrong order."], "caution": "Some of these results are doubtful; see the notes after them.", "values": {"curie_temperature_K": null}, "structure": {"cell": {"a": 3.899, "b": 11.183, "c": 4.423}, "sites": [["Ce", "4c", 0, 0.1367, 0.25], ["Pt", "4c", 0, 0.4077, 0.25]], "relaxed_in": "r²SCAN", "starting_structure": "a measured one from the Crystallography Open Database"}, "measured": ["The measured magnetic order is ferromagnetic (quoted by Kemmer et al., Physical Review B, 2014).", "A real order can be non-collinear, or repeat over a longer distance than any of the few arrangements that are calculated."], "ground_state": {"method": "r²SCAN", "program": "dft", "energy_above_hull_meV_per_atom": 0, "magnetic_order": "ferromagnetic", "kind_of_order_is_decided_in_this_method": false}, "notes_on_the_results": {"notes": ["Because of the f moments of Ce, none of the figures below is given as a value.", "In this calculation it is a metal. Its spins are Ce 1.06 μB, with what they induce around them. Spin–orbit coupling is left out, and the functional describes the f moments of Ce badly, so what follows may be far from the truth.", "The chief couplings in meV, each with the first atom's number of such neighbours: Ce–Ce +0.28 (2 at 3.77 Å), −1.49 (2 at 3.89 Å), +0.78 (4 at 3.89 Å), −1.71 (2 at 4.42 Å), +1.88 (4 at 5.43 Å), +0.70 (4 at 5.90 Å), +1.32 (2 at 7.31 Å), +0.26 (8 at 7.39 Å). They are chosen by strength, number and nearness, and the strongest left out is Ce–Ce −0.38 (4 at 8.09 Å).", "All of one atom's couplings add up to: Ce +10.2 meV. The model fades them out between 7 and 14 Å, and each sum is of the faded ones, though the chief couplings are given whole.", "Cooled in UppASD, the model ends in a spiral with a period of about 5.1 Å, 1.5 meV per spin below this order. That gain is 23.0% of the cooled state's energy. In that state the Ce–Ce pairs at 3.89 Å that are parallel in this order have a mean cosine of −0.33, and the Ce–Ce pairs at 4.42 Å that are parallel in this order have a mean cosine of −0.65.", "In a classical Monte Carlo (UppASD) the cooled state orders at 32 K, against 51 K in mean field. That state isn't the collinear order that was calculated. Couplings from small turns may not hold so far from the calculated order, so they suggest only that turning some spins would lower it. Moments this small change their size as they turn, which the model leaves out, so the temperatures may be wrong by a factor of two or more. The Curie–Weiss temperature is +40 K.", "The remaining notes are on the crystal's structure and ground state.", "Learned potentials relaxed some other structures of this formula and put them higher, and DFT didn't calculate them, so one may still be lower.", "The magnetic order is undecided, since the lowest states are too close to rank with confidence.", "Spin–orbit coupling takes the ground state's density of states at the Fermi level from 1.84 to 2.60 per eV per atom. So large a change may come from a sharp peak, and is then unreliable."]}, "run_times": {"this_property": ["r²SCAN single point (4 atoms, 144 k-points, spin-polarised, light settings): 29 s on 4 vCPUs (AMD EPYC).", "r²SCAN single point with exchange couplings (4 atoms, 972 k-points, spin-polarised): 12 min on 16 vCPUs (AMD EPYC).", "UppASD, classical Heisenberg Monte Carlo temperature scan with the model's ground state (2 spins and 222 couplings per cell, supercells of some thousands of spins): 42 s on 16 vCPUs (AMD EPYC).", "Together these used 3.4 vCPU-hours."]}}